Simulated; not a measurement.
{"formula": "MnNiRhZn", "space_group": "F-43m", "property": "optical response and colour of a metal", "method": {"name": "r²SCAN", "program": "dft", "known_error": "In our tests on 21 metals, its reflectance near 633 nm missed the measured one by 4 percentage points in the median, but by 19 to 28 in copper, TiN and AuAl₂, and in an earlier test by 38 in VN."}, "notes": ["The spectrum is that of independent particles, without local fields or spin–orbit coupling. The free electrons' damping isn't calculated, but taken as 0.1 eV. The transitions between bands are smeared by 0.1 eV, and their lifetimes, which would smooth peaks and dips, are left out.", "A reflectance is a flat surface's at normal incidence, and the colour is that of its mirror reflection in daylight. They and ε are means over polarisations. The film is free-standing and has that mean ε, and the sunlight is AM1.5G. The sphere is far smaller than the wavelength, and a value for a range is a mean over photon energy. The dip is the lowest clear local minimum from 390 to 750 nm, and its place is only rough.", "These are the figures of the magnetic order that is given, and can change much with that order. The plasma energy and colour can be far off if the moments are false.", "The lowest plasmon is taken as the first energy at which ε₁ rises through zero with an ε₂ under 2, or under 5 if that zero is sharp. The strongest peak of energy loss can lie far higher. Over 8 eV ε₁ often grazes zero, so the plasmon can be many eV wide, and another zero could have counted. Its energy hasn't been tested against measurement.", "The remaining notes are on the crystal's structure and ground state.", "r²SCAN can give a metal moments that are too large, or that the real one lacks, and can choose the wrong order."], "values": {"unscreened_plasma_energy_of_free_electrons_eV": 4.54, "lowest_plasmon_eV": 14.41, "interband_onset_eV": null, "reflectance_percent": {"450 nm": 46, "550 nm": 52, "633 nm": 58, "650 nm": 59}, "permittivity_at_633_nm": {"ε1": -4.3, "ε2": 19}, "dip_in_reflectance": {"wavelength_nm": 410, "reflectance_percent": 43}, "interband_ε2": {"0.5 eV": 28, "0.75 eV": 37, "1 eV": 32, "1.25 eV": 33, "1.5 eV": 29, "2 eV": 18, "3 eV": 13, "5 eV": 7.3}, "plasmonic_quality_−ε1/ε2_at_633_nm": 0.22, "colour_CIELAB": {"L*": 77, "a*": 2, "b*": 6, "C*": 7}, "sunlight_absorbed_by_an_opaque_piece_percent": 42, "daylight_through_a_10_nm_film_percent": 27, "absorption_of_a_small_sphere_in_water_um2_per_um3": {"400 to 700 nm": 16, "700 to 1350 nm": 4.7}, "mean_interband_ε2_from_800_to_2500_nm": 32}, "structure": {"cell": {"a": 5.896}, "sites": [["Mn", "4a", 0, 0, 0], ["Ni", "4c", 0.25, 0.25, 0.25], ["Rh", "4d", 0.75, 0.75, 0.75], ["Zn", "4b", 0.5, 0.5, 0.5]], "relaxed_in": "r²SCAN", "starting_structure": "a calculated one from the Alexandria database"}, "ground_state": {"method": "r²SCAN", "program": "dft", "energy_above_hull_meV_per_atom": 8, "magnetic_order": "ferromagnetic"}, "notes_on_the_results": {"notes": ["The mean ε₁ first rises through zero at 0.99 eV, but with an ε₂ of 34 that is too damped to count as a plasmon. The lowest zero that is sharp, or has little loss, is the plasmon at 14.41 eV.", "Up to 8 eV, the mean ε₂ of the transitions between bands has local peaks of 37 at 0.8 eV and 17 at 3.6 eV. It is already over 1 at 0.3 eV, the lowest energy that is looked at, so no onset is given. A clear window, in which it stays under 1 just above the plasmon, is looked for only where the plasmon lies under 5 eV.", "The absorption of a small sphere of it in water has no strong, clear peak between 0.5 and 5 eV, but rises to 72 μm² per μm³ by 5 eV. The sphere's plasmon needs ε₁ near −3.5 and a small ε₂."]}, "run_times": {"this_property": ["r²SCAN single point with independent-particle optics (4 atoms, 16×16×16 k-mesh, 67 bands, k·p interpolation between the k-points, spin-polarised): 88 s on 4 vCPUs (AMD EPYC)."]}}